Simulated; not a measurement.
{"formula": "Li4La3Ge4", "space_group": "Immm", "property": "relaxed structure and formation energy", "method": {"name": "r²SCAN", "program": "dft", "known_error": "On alloys and other crystals with few anions or none in our tests, it missed measured formation enthalpies by 0.05 eV per atom and volumes by 1.5% on average. Its competing phases and elements may have used one too. Put on one zero, their energies agreed within 0.13 meV per atom in nine of ten, but about one magnetic run in fifty ended in another state."}, "notes": ["A learned potential took the relaxation's first steps, and DFT finished it. No distortion of lower symmetry was looked for, except any that an order of spins or orbitals brings, so the crystal may be unstable against one.", "The hull is built from a list of measured and predicted phases of these elements, in the same method. Most of those were relaxed by a learned potential and then loosely by DFT, which in a few left the potential's cell as it was.", "The states at the Fermi level are averaged over about 0.1 eV.", "A label such as La1 counts that element's sites, in the structure's order.", "The formation energy is relative to bcc Li, double hcp La and diamond Ge.", "Our list of phases has no other structure of this formula, so none was compared."], "structure": {"cell": {"a": 4.52, "b": 6.971, "c": 15.028}, "sites": [["Li", "8l", 0, 0.3101, 0.3291], ["La", "2a", 0, 0, 0], ["La", "4j", 0.5, 0, 0.3668], ["Ge", "4h", 0, 0.1802, 0.5], ["Ge", "4i", 0, 0, 0.2129]], "relaxed_in": "r²SCAN", "before_relaxation": {"source": "a measured one from the Crystallography Open Database", "space_group": "Immm", "cell": {"a": 4.512, "b": 6.933, "c": 15}, "sites": [["Li", "8l", 0, 0.3107, 0.3304], ["La", "2a", 0, 0, 0], ["La", "4j", 0.5, 0, 0.3673], ["Ge", "4h", 0, 0.182, 0.5], ["Ge", "4i", 0, 0, 0.2129]]}}, "values": {"formation_energy_eV_per_atom": -0.761, "energy_above_hull_meV_per_atom": 0, "cohesive_energy_eV_per_atom": 3.82, "band_gap_eV": 0.0, "states_at_fermi_level_per_eV_per_atom": 0.28, "unenhanced_sommerfeld_coefficient_mJ_per_K2_per_mol_of_atoms": 0.66, "density_g_per_cm3": 5.15, "volume_Å3_per_atom": 21.53, "magnetic_order": "none", "dimensions_of_bonding": 3, "is_polar": false, "nearest_neighbours_Å": {"Ge–Ge": 2.51, "Li–Li": 2.65, "Li–Ge": 2.69, "La–Ge": 3.17, "Li–La": 3.18}, "neighbours": {"Li": "1 Li at 2.65 Å, 4 Ge (2 at 2.69, 1 at 2.72 and 1 at 2.78 Å) and 3 La (2 at 3.18 and 1 at 3.23 Å)", "La1": "6 Ge (4 at 3.17 and 2 at 3.20 Å), 8 Li at 3.67 Å and 4 La at 4.02 Å", "La2": "6 Li (4 at 3.18 and 2 at 3.23 Å), 8 Ge (2 at 3.23, 4 at 3.27 and 2 at 3.69 Å) and 3 La (1 at 4.01 and 2 at 4.02 Å)", "Ge1": "1 Ge at 2.51 Å, 2 Li at 2.72 Å and 6 La (2 at 3.17 and 4 at 3.27 Å)", "Ge2": "6 Li (4 at 2.69 and 2 at 2.78 Å) and 5 La (1 at 3.20, 2 at 3.23 and 2 at 3.69 Å)"}, "lowest_mixture_of_other_formulas": [{"formula": "Li8La7Ge10", "space_group": "Cmmm", "share_of_atoms": 0.61, "formation_energy_eV_per_atom": -0.793}, {"formula": "LiLaGe", "space_group": "P-62m", "share_of_atoms": 0.306, "formation_energy_eV_per_atom": -0.784, "structure_is_by_analogy": true}, {"formula": "Li15Ge4", "space_group": "I-43d", "share_of_atoms": 0.084, "formation_energy_eV_per_atom": -0.357, "structure_is_from": "the Materials Project"}], "energy_above_that_mixture_meV_per_atom": -8}, "measured": ["Measured at 200 K: a = 4.512 Å, b = 6.933 Å and c = 15.000 Å (Guo et al., Inorganic Chemistry, 2012; COD 4328549). The relaxed volume is 0.9% larger. In the measured cell, the relaxed fractional coordinates put every atom within 0.02 Å of its measured place.", "Measured: volume 21.33 Å³/atom (200 K, diffraction)."], "notes_on_the_results": {"notes": ["The relaxed crystal is itself among the listed phases, and the Materials Project or the COD lists a sample in its space group.", "No lower state came from starting with parallel or opposed spins."]}, "run_times": {"relaxation_and_ground_state": ["r²SCAN single point, 7 runs (11 atoms): from 11 s (144 k-points, light settings) to 31 s (135 k-points, spin-polarised, light settings) on 4 vCPUs (AMD EPYC), summing to 2.0 min.", "r²SCAN single point, 5 runs: from 9 s (11 atoms, 432 k-points) to 19 s (22 atoms, 120 k-points, spin-polarised, light settings) on 16 vCPUs (AMD EPYC), summing to 61 s.", "r²SCAN relaxation, 2 runs (11 atoms): 13 s (160 k-points, 5 steps) and 14 s (432 k-points, 4 steps) on 16 vCPUs (AMD EPYC).", "r²SCAN single point with band energies (11 atoms, 192 k-points, bands at 175 k-points): 14 s on 16 vCPUs (AMD EPYC).", "Together these used 35 vCPU-minutes."]}}